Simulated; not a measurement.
{"formula": "La", "space_group": "P6_3/mmc", "property": "relaxed structure and ground state", "method": {"name": "MS2", "program": "VASP 6.6.1", "in_general": "The crystal is relaxed with density functional theory in VASP, a plane-wave PAW code, using MS2, a meta-GGA functional, with spin. DFT starts from a learned potential's guess (PET-MAD or PET-OMat) where that lies near the starting structure, and from the starting structure too where the guess goes far. A few collinear magnetic orders are tried wherever a moment survives, and the relaxation keeps the starting symmetry unless such an order lowers it. All this is at 0 K, for perfectly ordered crystals, without zero-point energy, spin–orbit coupling, a Hubbard U or long-range dispersion forces. VASP gives the energies, forces and stresses, and our own optimiser moves the atoms and the cell, with the stress corrected for the finite cutoff. In our tests, runs on one structure settled in states up to 0.17 eV per atom apart, and volumes were up to 8% too small."}, "notes": ["Formation energy: 0.000 eV per atom, from double hcp La (space group P6_3/mmc)."], "structure": {"cell": {"a": 3.722, "c": 11.895}, "sites": [["La", "2a", 0, 0, 0], ["La", "2c", "1/3", "2/3", 0.25]], "relaxed_in": "MS2", "starting_structure": "a measured one from the Crystallography Open Database", "before_relaxation": {"space_group": "P6_3/mmc", "cell": {"a": 3.77, "c": 12.159}, "sites": [["La", "2a", 0, 0, 0], ["La", "2c", "1/3", "2/3", 0.25]]}}, "values": {"volume_Å3_per_atom": 35.69, "density_g_per_cm3": 6.46, "formation_energy_eV_per_atom": 0.0, "band_gap_eV": 0.0, "magnetic_order": "none"}, "measured": ["Measured at an unlisted temperature: a = 3.770 Å and c = 12.159 Å (Wyckoff, Crystal Structures, volume 1, 1963; COD 9008525). The relaxed volume is 4.7% smaller."], "notes_on_the_results": {"notes": ["Relaxed La: space group P6_3/mmc, 4 atoms in the primitive cell, 35.69 Å³ per atom, 6.46 g/cm³", "Neighbours: La1 has 12 La (6 at 3.67 and 6 at 3.72 Å) [cuboctahedron]. La2 has 12 La (6 at 3.67 and 6 at 3.72 Å) [anticuboctahedron].", "Magnetism: no moments. No lower state came from starting with parallel or opposed spins.", "Band gap (MS2): none, so it is a metal. The density of states at the Fermi level, averaged over about 0.1 eV, is 1.56 per eV per atom."]}, "run_times": {"this_calculation": ["VASP, MS2 single point, 7 runs (light settings): from 51 s (4 atoms, 243 k-points) to 9.2 min (8 atoms, 150 k-points, spin-polarised) on 4 vCPUs (AMD EPYC), summing to 17 min.", "The learned potential PET-OMat, finite-difference Hessian to precondition DFT's relaxation, 2 runs (4 atoms): 8 to 12 s each on 4 vCPUs (AMD EPYC).", "VASP, MS2 relaxation (4 atoms, 192 k-points, 4 steps): 4.0 min on 4 vCPUs (Intel Xeon).", "VASP, MS2 relaxation (4 atoms, 980 k-points, 4 steps): 3.2 min on 16 vCPUs (AMD EPYC).", "VASP, MS2 single point with band energies (4 atoms, 484 k-points, bands at 90 k-points): 6.1 min on 4 vCPUs (Intel Xeon).", "Together these used 2.7 vCPU-hours."]}}